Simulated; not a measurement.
{"formula": "CaCu2F6", "space_group": "I4/mmm", "property": "magnetic ordering temperature, exchange couplings and magnons", "method": {"name": "r²SCAN+U (U = 3 eV on Cu) fit to collinear orders' energies, with a classical Monte Carlo", "program": "The DFT code and UppASD 6.0.2", "known_error": "Our tests had too few crystals with such spins to give its error."}, "notes": ["The couplings are from the energies of collinear orders, with the relaxed crystal held. 14 runs were made, in cells of up to 18 atoms. The k-meshes have 48 to 100 points.", "The Curie–Weiss temperature is much rougher than an ordering temperature, and can have the wrong sign where couplings compete.", "With the same couplings, quantum spins S would have mean-field and Curie–Weiss temperatures (S + 1)/S times as large as these classical ones.", "With a U the couplings and magnons may still be too strong. Classical spins order too low, which can hide that in the temperature.", "The remaining notes are on the crystal's structure and ground state.", "In our tests on five chlorides and bromides, the gap in r²SCAN with a U was up to 1.5 eV too narrow. We have tested no fluoride, whose gap may be several eV too narrow.", "r²SCAN+U can choose the wrong magnetic order, or give one to a crystal that really has none."], "structure": {"cell": {"a": 4.222, "c": 12.369}, "sites": [["Ca", "2a", 0, 0, 0], ["Cu", "4d", 0, 0.5, 0.25], ["F", "4e", 0, 0, 0.2412], ["F", "8g", 0, 0.5, 0.1011]], "relaxed_in": "r²SCAN+U (U = 3 eV on Cu)", "starting_structure": "a calculated one from the Alexandria database"}, "values": {"neel_temperature_K": null}, "ground_state": {"method": "r²SCAN+U", "program": "dft", "energy_above_hull_meV_per_atom": 77, "magnetic_order": "antiferromagnetic"}, "notes_on_the_results": {"notes": ["Without a U, this fit gave KCuF₃ five times its measured temperature, so with spins on Cu none of the figures below is given as a value.", "They are fitted to E = −Σ J e·e over pairs of unit vectors, so a positive J favours parallel spins. There are 7 couplings, out to 7.5 Å, which take in those of longer bonds. Of the couplings, 3 are too small to tell from none, and taken as none. The fit has no separate term for one bond within that reach, at 6.68 Å, so its coupling is either missing or taken in by others. The fit misses the energies by 0.04 meV per spin, where those energies span 11 meV per spin. The spins are Cu 1.0 μB, by the orders' net moments.", "The chief couplings in meV, each with the first atom's number of such neighbours and how their spins lie: Cu–Cu −0.09 (4 at 2.99 Å, half opposed), −2.34 (4 at 4.22 Å, opposed), −0.25 (4 at 5.97 Å, parallel), −0.94 (2 at 6.18 Å, opposed).", "All of one atom's couplings add up to: Cu +10.3 meV. In such a sum each counts as positive where it favours this order. In the model, parallel spins lie 11 meV per spin above this order, with the structure held.", "In the model this order is stable against every small turn, so no spiral, canting or other order lies lower.", "In a classical Monte Carlo (UppASD) it orders at 27 K, against 40 K in mean field. The Curie–Weiss temperature is −49 K for these classical spins.", "Magnons, by UppASD's linear spin-wave theory without anisotropy: their band is 21 meV wide, and long waves travel at 8.7 km/s.", "The remaining notes are on the crystal's structure and ground state.", "Another structure of this formula, one from Alexandria in space group C2/m, lies 32 meV per atom below the crystal."]}, "run_times": {"this_property": ["r²SCAN+U single point, 14 runs (spin-polarised): from 7 s (9 atoms, 100 k-points) to 34 s (18 atoms, 60 k-points) on 4 vCPUs (AMD EPYC), summing to 3.7 min.", "UppASD, classical Heisenberg Monte Carlo temperature scan with the model's ground state and spin waves (4 spins and 28 couplings per cell, supercells of some thousands of spins): 25 s on 16 vCPUs (AMD EPYC).", "Together these used 22 vCPU-minutes."]}}